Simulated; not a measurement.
{"material": "amorphous Si₃N₄", "defect": "interstitial Ca", "method": "These results are calculated by density functional theory, in the hybrid HSE06 unless a key names another functional. The film is modelled by 6 periodic cells, with no surface, which were chosen from 32 for a low energy, a wide gap and few dangling bonds. First learned NEP potentials quenched them from the melt at about 20 K/ps and a chosen density, with springs against gas molecules, and the learned PET-MAD-S 1.6 annealed those. r²SCAN then aged each by keeping whichever of over 100 local disturbances lowered it, and r²SCAN+rVV10 relaxed it to zero stress. Plain r²SCAN then relaxed its atoms once more. Each site is a random hollow of a cell. The film only relaxes about the defect, and isn't melted or annealed with it, so an impurity that was there during growth may be bonded otherwise. The search can move the defect by a bond or more, and to another place at each charge. Our plane-wave PAW DFT code relaxed each charge at fixed volume and spin, first in r²SCAN (500 eV) from distorted starts and from the neighbouring charges' structures, and then in HSE06 (450 eV) from the best of those, at Γ. Spin–orbit coupling and zero-point motion are left out. Charged cells have Kumagai and Oba's correction, and vertical levels that of Gake et al., both in our own code, with the film's dielectric constants from perturbation theory in r²SCAN, at Γ in one to three of its cells. A carrier that is trapped away from the defect gets a point charge of its own, even in a neutral cell. Where such a neutral has one pair and no spin, the defect's point charge is shifted by the dipole of the ions' moves. With a distant carrier the correction is rough, and can be off by more than the error stated below.", "known_error": "In our tests, mostly on vacancies, H and main-group guests in oxides and nitrides, a site's thermodynamic level in HSE06 moved by 0.05 eV in VASP at the same structures (root mean square), by 0.2 in a cell four times as large, and by 0.2 with 60% more starts, which moved a mean of six sites by 0.1. Most hardly moved, and a few by 1 eV or more. Those starts moved HSE06's vertical levels by 0.4 eV, and formation energies in both HSE06 and r²SCAN by 0.2, apart from two sites in Si₃N₄. Where we compared them, HSE06's gaps of such cells lay from about 1.5 eV under measured ones (SiO₂ and AlN) to about 1 over (Nb₂O₅), so whether a level near an edge is in a real film's gap isn't settled.", "check_against_measurements": "We found no measured level of an identified defect in an amorphous nitride. In HSE06, eleven vertical levels in amorphous oxides were 0.9 eV from measured absorption, photoemission and detrapping energies (root mean square), which misses our bar of 0.6, though an absorption also has the attraction that these leave out. The error in a change was 1.2 eV, against 2.1 for predicting none. HSE06's thermodynamic levels in two silicate glasses failed against redox potentials in melts: under 80% of pairs were in order, and changes were worse than predicting none. A melt compensates each charge and these cells don't, and the errors follow the defect's charge, by about 1 eV for each unit.", "definitions": "A level is the Fermi level at which two relaxed charges are equal in energy, whatever barrier lies between them. A vertical level keeps the atoms of its first charge, and has no attraction between electron and hole. Each method's edges are its own highest filled and lowest empty levels of the same cell with nothing added. They can be tail states, and they and the film's own traps can lie on the miscoordinated atoms that a fast quench leaves. U is the level at which a charge gains an electron less that at which it loses one. It is given only at sites where every carrier is on or beside the defect, and the spin on the Ca changes in both steps with no bond between anions made or broken, so its mean needn't be the difference of the mean levels. A carrier counts as spread if under about half of it lies in a sphere of 15 atoms' volume. So small a cell can't hold a shallow, hydrogen-like state. A state with no unpaired electron is spin-restricted. Each method has its own state of each charge, which is the lowest that it found before any correction, except that one with a spread carrier has to be 0.7 eV lower to count, and one with a carrier trapped elsewhere 0.5 eV. Charges that weren't tried can be lower, as the film itself can trap further carriers. A bond is any contact within 0.45 Å of the covalent radii's sum that no third atom bridges at over 80°. But two cations, or two anions, that have two N or O neighbours in common count as bonded only if they share a filled orbital near the gap. Formation energies have the Fermi level at the method's own valence edge, and exchange atoms with fcc Ca. They leave out what the glass itself gained, where undoing the defect shows a gain. If the Ca held all the change, its formal valence would be the charge. An atom's spin or share is that in its Voronoi cell. Where a state lists contacts between the film's cations, two that have an N or O neighbour in common appear only if they share a filled orbital near the gap. A real bond can be missing from that list.", "charges_tried": ["+2", "+1", "0"], "site": "5 of 6", "place_angstrom": [0.43, 3.02, 0.98], "the_host_cells_atoms_by_number_of_bonds_in_r2scan": {"N": {"3": 62, "4": 2}, "Si": {"4": 46, "5": 2}}, "structure_before_relaxing_made_from_the_r2scan_host": {"lattice_angstrom": [[10.525, -0.231, 0.111], [-0.231, 10.888, -0.115], [0.111, -0.115, 10.634]], "positions_angstrom": {"N1": [6.14, 2.13, 5.63], "N2": [4.15, 8.65, 9.41], "N3": [0.0, 9.87, 6.11], "N4": [9.1, 1.1, 1.69], "N5": [2.66, 4.14, 2.03], "N6": [0.7, 3.73, 5.88], "N7": [0.6, 5.98, 2.21], "N8": [2.1, 9.37, 7.78], "N9": [10.3, 8.04, 4.06], "N10": [5.44, 8.87, 4.57], "N11": [0.12, 5.37, 7.87], "N12": [2.52, 6.54, 8.42], "N13": [10.25, 6.74, 10.46], "N14": [2.95, 8.1, 3.12], "N15": [2.86, 10.4, 5.28], "N16": [4.92, 2.4, 8.09], "N17": [0.61, 7.28, 6.35], "N18": [9.26, -0.08, 9.71], "N19": [9.66, 2.34, 9.97], "N20": [4.09, 3.38, 10.2], "N21": [3.01, 10.22, 1.38], "N22": [3.93, 6.18, 0.25], "N23": [1.98, 7.76, 0.43], "N24": [7.97, 9.68, 3.12], "N25": [8.22, 8.2, 5.68], "N26": [0.35, 0.19, 3.72], "N27": [6.12, 10.61, 1.55], "N28": [1.26, 1.12, 6.49], "N29": [5.15, 4.62, 6.05], "N30": [10.47, 2.83, 3.38], "N31": [7.03, 5.16, 3.85], "N32": [1.1, 1.26, 0.99], "N33": [8.49, 5.02, 9.68], "N34": [3.44, 2.35, 5.84], "N35": [2.41, 1.85, 3.49], "N36": [1.78, 5.57, 4.56], "N37": [8.13, 8.81, 0.47], "N38": [6.83, 9.54, 8.66], "N39": [6.42, 5.4, 0.99], "N40": [5.69, 7.95, 1.97], "N41": [5.95, 7.3, 7.39], "N42": [8.55, 3.98, 1.61], "N43": [3.24, 7.78, 5.89], "N44": [8.38, 3.35, 5.62], "N45": [6.32, 7.19, 10.03], "N46": [8.67, 6.76, 2.26], "N47": [4.72, 10.14, 7.23], "N48": [7.15, 2.58, 10.06], "N49": [4.84, 0.74, 3.73], "N50": [4.03, 1.66, 1.36], "N51": [7.44, 1.88, 3.26], "N52": [3.21, 0.65, 9.47], "N53": [7.64, 5.71, 6.67], "N54": [7.04, 10.66, 5.75], "N55": [5.97, 4.81, 8.76], "N56": [2.23, 3.36, 8.13], "N57": [9.67, 5.49, 4.77], "N58": [7.55, 1.21, 7.78], "N59": [4.93, 3.42, 3.47], "N60": [4.44, 6.27, 3.86], "N61": [1.66, 4.91, 10.36], "N62": [8.75, 7.65, 8.43], "N63": [0.15, 9.09, 1.59], "N64": [9.34, 1.27, 5.51], "Si65": [6.0, 5.54, 7.22], "Si66": [1.6, 10.38, 6.49], "Si67": [8.34, 9.19, 9.41], "Si68": [9.95, 9.41, 3.14], "Si69": [3.11, 4.68, 0.42], "Si70": [2.07, 8.8, 1.75], "Si71": [3.39, 1.04, 4.69], "Si72": [2.76, 0.76, 0.57], "Si73": [5.68, 3.25, 9.38], "Si74": [6.94, 5.61, 9.91], "Si75": [6.44, 10.62, 7.35], "Si76": [1.4, 4.75, 3.05], "Si77": [4.68, 0.23, 2.08], "Si78": [8.56, 3.54, 10.53], "Si79": [7.62, 5.35, 2.2], "Si80": [7.73, 0.42, 2.46], "Si81": [8.31, 1.43, 9.26], "Si82": [0.03, 0.45, 5.46], "Si83": [3.52, 10.02, 8.53], "Si84": [10.05, 1.04, 0.24], "Si85": [0.92, 6.4, 0.55], "Si86": [4.72, 7.88, 3.34], "Si87": [3.43, 2.38, 8.95], "Si88": [5.4, 6.75, 0.8], "Si89": [5.9, 2.08, 3.99], "Si90": [7.67, 7.37, 7.05], "Si91": [4.92, 2.91, 6.47], "Si92": [7.75, 1.63, 6.09], "Si93": [7.14, 9.31, 4.81], "Si94": [3.21, 7.25, 9.87], "Si95": [9.61, 6.15, 8.97], "Si96": [9.91, 2.84, 5.18], "Si97": [3.59, 2.8, 2.58], "Si98": [9.41, 7.81, 1.01], "Si99": [4.15, 9.3, 5.74], "Si100": [8.1, 4.95, 5.23], "Si101": [0.47, 5.53, 5.91], "Si102": [5.34, 4.91, 4.3], "Si103": [8.87, 2.61, 2.54], "Si104": [2.08, 7.7, 7.17], "Si105": [0.91, 1.52, 2.78], "Si106": [9.96, 6.51, 3.39], "Si107": [2.89, 6.87, 4.43], "Si108": [6.92, 9.07, 1.65], "Si109": [1.61, 4.97, 8.63], "Si110": [10.02, 8.13, 5.72], "Si111": [5.72, 8.21, 8.82], "Si112": [1.89, 2.71, 6.55], "Ca113": [0.43, 3.02, 0.98]}}, "gap_in_hse06_ev": 4.1, "gap_in_r2scan_ev": 3.12, "levels": [{"charges": "+2/+1", "above_valence_edge_in_hse06_ev": 3.08, "below_conduction_edge_in_hse06_ev": 1.02, "above_valence_edge_in_r2scan_ev": 2.38, "notes_on_hse06": ["Here a carrier lies mainly on the film's atoms beyond the defect's first neighbours at charge +1, in a trap that the film has anyway or that the defect made."]}, {"charges": "+1/0", "above_valence_edge_in_hse06_ev": 2.73, "below_conduction_edge_in_hse06_ev": 1.38, "above_valence_edge_in_r2scan_ev": 2.03, "notes_on_hse06": ["Here a carrier lies mainly on the film's atoms beyond the defect's first neighbours at charge +1 and 0, in a trap that the film has anyway or that the defect made."]}, {"charges": "+2/0", "above_valence_edge_in_hse06_ev": 2.91, "below_conduction_edge_in_hse06_ev": 1.2, "above_valence_edge_in_r2scan_ev": 2.2, "notes_on_hse06": ["Here a carrier lies mainly on the film's atoms beyond the defect's first neighbours at charge 0, in a trap that the film has anyway or that the defect made."]}], "states_in_hse06": [{"charge": "+2", "unpaired_electrons": 0, "lowest_of_the_charges_tried_at_fermi_levels": "below 2.91 eV", "formation_energy_in_r2scan_ev": -4.3, "correction_included_in_hse06_ev": 0.97, "bonds_of_the_added_Ca": "N at 2.32, N at 2.33, N at 2.50, N at 2.52, N at 2.58, N at 2.61, N at 2.65 Å", "unpaired_electrons_tried_in_either_method": [0], "starts": {"HSE06": 1, "r²SCAN": 8}, "largest_force_ev_per_angstrom": 0.019, "relaxed_positions_of_atoms_that_moved_over_0.15_angstrom": {"N1": [6.29, 2.21, 5.65], "N3": [-0.12, 9.93, 6.19], "N5": [2.8, 4.21, 2.0], "N7": [0.98, 6.11, 2.2], "N9": [10.57, 8.07, 4.12], "N11": [0.22, 5.48, 7.81], "N14": [2.78, 8.21, 3.19], "N17": [0.8, 7.46, 6.28], "N23": [2.07, 7.91, 0.36], "N26": [0.24, 0.16, 3.84], "N30": [10.41, 2.52, 3.32], "N31": [6.91, 5.44, 3.78], "N36": [1.77, 5.95, 4.61], "N43": [3.23, 7.95, 5.92], "N44": [8.56, 3.59, 4.45], "N46": [8.89, 6.67, 2.3], "N51": [7.3, 1.67, 3.24], "N53": [7.68, 5.53, 6.59], "N54": [7.02, 10.5, 5.77], "N57": [9.7, 5.8, 4.92], "N58": [7.51, 1.05, 7.84], "N60": [4.2, 6.05, 3.47], "N64": [9.27, 1.51, 5.7], "Si75": [6.42, 10.48, 7.41], "Si76": [2.5, 5.6, 3.1], "Si82": [-0.1, 0.54, 5.55], "Si84": [9.97, 0.89, 0.31], "Si85": [1.07, 6.55, 0.5], "Si86": [4.52, 7.75, 3.4], "Si90": [7.72, 7.22, 7.01], "Si92": [7.65, 1.28, 6.14], "Si93": [7.09, 9.17, 4.77], "Si96": [10.0, 2.91, 4.97], "Si100": [8.12, 5.1, 5.0], "Si103": [8.68, 2.66, 2.91], "Si104": [2.19, 7.82, 7.29], "Si106": [10.23, 6.46, 3.42], "Si107": [1.99, 7.68, 4.73], "Ca113": [0.45, 3.79, 1.2]}}, {"charge": "+1", "unpaired_electrons": 1, "carriers": "some trapped elsewhere in the film", "formation_energy_in_r2scan_ev": -1.92, "correction_included_in_hse06_ev": 0.56, "bonds_of_the_added_Ca": "N at 2.31, N at 2.33, N at 2.47, N at 2.48, N at 2.51, N at 2.63, N at 2.66 Å", "atoms_with_most_spin": [{"atom": "Si67", "spin": 0.61, "from_the_added_atom_angstrom": 6.1, "bonds": "N at 1.71, N at 1.74, N at 1.78 Å"}], "other_minima": [{"uncorrected_energy_over_this_in_hse06_ev": 0.67, "unpaired_electrons": 1, "carriers": "on or beside the defect"}], "unpaired_electrons_tried_in_either_method": [1], "starts": {"HSE06": 3, "r²SCAN": 20}, "largest_force_ev_per_angstrom": 0.014, "relaxed_positions_of_atoms_that_moved_over_0.15_angstrom": {"N1": [6.28, 2.23, 5.65], "N3": [-0.16, 9.87, 6.25], "N5": [2.79, 4.21, 2.0], "N7": [0.95, 6.13, 2.16], "N9": [10.56, 8.01, 4.26], "N11": [0.33, 5.39, 7.77], "N12": [2.7, 6.55, 8.43], "N14": [2.75, 8.18, 3.18], "N17": [0.9, 7.4, 6.28], "N18": [9.16, 0.06, 9.82], "N23": [2.06, 7.91, 0.32], "N25": [8.12, 8.07, 5.51], "N26": [0.23, 0.12, 3.86], "N29": [4.97, 4.62, 5.96], "N30": [10.42, 2.51, 3.3], "N31": [6.88, 5.38, 3.74], "N36": [1.75, 5.93, 4.57], "N38": [6.95, 9.42, 8.66], "N44": [8.57, 3.54, 4.41], "N46": [8.88, 6.69, 2.3], "N51": [7.25, 1.7, 3.21], "N53": [7.5, 5.39, 6.47], "N57": [9.68, 5.74, 4.95], "N60": [4.19, 6.04, 3.45], "N62": [9.09, 7.27, 7.7], "N64": [9.27, 1.48, 5.69], "Si65": [5.92, 5.44, 7.13], "Si67": [8.42, 9.32, 9.58], "Si68": [9.95, 9.31, 3.27], "Si75": [6.47, 10.48, 7.42], "Si76": [2.48, 5.64, 3.06], "Si82": [-0.13, 0.48, 5.59], "Si85": [1.03, 6.57, 0.44], "Si86": [4.49, 7.75, 3.4], "Si90": [7.67, 7.08, 6.8], "Si92": [7.65, 1.3, 6.13], "Si93": [7.07, 9.19, 4.75], "Si95": [9.71, 6.08, 8.8], "Si96": [10.01, 2.87, 4.94], "Si100": [8.09, 5.02, 4.95], "Si102": [5.24, 4.89, 4.18], "Si103": [8.68, 2.63, 2.86], "Si104": [2.28, 7.76, 7.26], "Si105": [0.85, 1.37, 2.83], "Si106": [10.22, 6.47, 3.45], "Si107": [1.93, 7.67, 4.74], "Si108": [6.83, 8.99, 1.74], "Si109": [1.78, 4.99, 8.57], "Si110": [9.87, 8.0, 6.07], "Ca113": [0.47, 3.85, 1.24]}}, {"charge": "0", "unpaired_electrons": 0, "carriers": "some trapped elsewhere in the film", "lowest_of_the_charges_tried_at_fermi_levels": "above 2.91 eV", "formation_energy_in_r2scan_ev": 0.11, "correction_included_in_hse06_ev": 0.27, "bonds_of_the_added_Ca": "N at 2.31, N at 2.33, N at 2.47, N at 2.48, N at 2.48, N at 2.61, N at 2.68 Å", "shortest_new_or_shortened_unbridged_contacts_between_the_films_cations": ["Si67–Si98 at 2.21 Å"], "trapped_pairs": [{"what": "a pair of electrons", "mainly_on": [{"atom": "Si98", "share": 0.21, "from_the_added_atom_angstrom": 5.0, "bonds": "N at 1.72, N at 1.75, N at 1.79, Si at 2.21 Å"}, {"atom": "Si67", "share": 0.21, "from_the_added_atom_angstrom": 6.0, "bonds": "N at 1.69, N at 1.75, N at 1.77, Si at 2.21 Å"}]}], "other_minima": [{"uncorrected_energy_over_this_in_hse06_ev": 0.83, "unpaired_electrons": 0, "carriers": "on or beside the defect"}], "unpaired_electrons_tried_in_either_method": [0, 2], "starts": {"HSE06": 2, "r²SCAN": 31}, "largest_force_ev_per_angstrom": 0.022, "relaxed_positions_of_atoms_that_moved_over_0.15_angstrom": {"N1": [6.28, 2.24, 5.64], "N3": [-0.16, 9.83, 6.22], "N7": [0.93, 6.12, 2.19], "N9": [10.56, 7.99, 4.2], "N11": [0.34, 5.37, 7.76], "N12": [2.7, 6.54, 8.43], "N13": [10.33, 6.76, 10.3], "N14": [2.75, 8.19, 3.19], "N17": [0.91, 7.4, 6.27], "N18": [9.16, 0.16, 9.74], "N19": [9.68, 2.48, 10.06], "N23": [2.07, 7.9, 0.34], "N25": [8.1, 8.06, 5.51], "N26": [0.21, 0.08, 3.82], "N27": [6.04, 10.48, 1.59], "N29": [4.94, 4.62, 5.99], "N30": [10.42, 2.48, 3.29], "N31": [6.82, 5.31, 3.78], "N36": [1.79, 5.89, 4.62], "N38": [7.02, 9.4, 8.63], "N40": [5.59, 7.84, 2.07], "N44": [8.6, 3.56, 4.4], "N46": [8.77, 6.59, 2.44], "N51": [7.26, 1.67, 3.23], "N53": [7.49, 5.39, 6.48], "N57": [9.68, 5.78, 5.02], "N60": [4.16, 6.03, 3.45], "N62": [9.1, 7.27, 7.71], "N64": [9.27, 1.46, 5.67], "Si65": [5.91, 5.44, 7.14], "Si67": [8.48, 9.42, 9.61], "Si68": [9.92, 9.27, 3.18], "Si75": [6.5, 10.47, 7.42], "Si76": [2.45, 5.61, 3.08], "Si82": [-0.14, 0.44, 5.55], "Si85": [0.99, 6.57, 0.49], "Si86": [4.49, 7.73, 3.42], "Si90": [7.67, 7.07, 6.82], "Si92": [7.64, 1.3, 6.11], "Si93": [7.08, 9.18, 4.75], "Si95": [9.72, 6.06, 8.78], "Si96": [10.02, 2.85, 4.94], "Si98": [9.74, 8.41, 0.3], "Si100": [8.09, 5.03, 4.95], "Si102": [5.2, 4.87, 4.21], "Si103": [8.67, 2.62, 2.86], "Si104": [2.28, 7.74, 7.26], "Si105": [0.83, 1.33, 2.81], "Si107": [1.93, 7.65, 4.73], "Si108": [6.85, 8.94, 1.77], "Si109": [1.77, 4.99, 8.58], "Si110": [9.87, 7.95, 6.02], "Si111": [5.86, 8.14, 8.8], "Ca113": [0.44, 3.87, 1.26]}}]}